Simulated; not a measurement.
{"formula": "Li3Dy2ErS6", "space_group": "C2/m", "property": "refractive index and optical absorption", "method": {"name": "r²SCAN by independent particles, moved to HSE06's gap, without excitons, local fields, phonons or spin–orbit coupling", "program": "our DFT code", "known_error": "We have no test with 4f electrons held in the core, and in our tests on 54 other crystals with direct gaps over 1.2 eV, it missed the refractive index measured below the gap by 3% on average."}, "notes": ["The 4f electrons of Dy and Er are held in the core, so every transition from or to them is missing, and the real crystal can absorb light below these onsets.", "The onsets share the error of HSE06's gap. In our tests on six semiconductors with 4f electrons in the core, HSE06's gap was narrower than the measured one, mostly an edge of absorption, by 0.35 eV on average and by up to 0.6.", "Coordinates of k are in the reciprocal axes of the conventional cell.", "The remaining notes are on the crystal's structure and ground state.", "Dy and Er are calculated as trivalent, with their 4f electrons held in the core, so those moments and levels are left out. Their PAW files are pslibrary's, regenerated with an added f projector that was set by agreement with VASP.", "The gap in r²SCAN is usually too narrow, but the 4f levels that are left out, above all Pr's and Tb's, can really lie inside a wide gap, and make the real one narrower still."], "values": {"refractive_index_at_long_wavelengths": 2.32, "electronic_permittivity": 5.4, "refractive_index_at_589_nm": 2.44, "refractive_index_at_589_nm_by_polarisation": {"perpendicular to the ab plane": 2.36, "along a": 2.48, "along b": 2.48}, "birefringence_at_long_wavelengths": 0.096, "birefringence_at_589_nm": 0.118, "abbe_number": 15, "onset_of_direct_absorption_at_1_per_μm_eV": 3.9, "onset_above_band_gap_eV": 1.03, "onset_of_direct_absorption_at_10_per_μm_eV": 3.96, "direct_absorption_at_589_nm_per_μm": 0, "efficiency_of_an_ideal_solar_cell_0.5_μm_thick_by_direct_absorption_percent": 0.1}, "structure": {"cell": {"a": 6.738, "b": 11.672, "c": 6.562, "beta": 110.01}, "sites": [["Li", "2a", 0, 0, 0], ["Li", "4g", 0, 0.3346, 0], ["Dy", "4h", 0, 0.1668, 0.5], ["Er", "2d", 0, 0.5, 0.5], ["S", "4i", 0.2519, 0, 0.7486], ["S", "8j", 0.2485, 0.3345, 0.749]], "relaxed_in": "r²SCAN", "starting_structure": "a calculated one from the Alexandria database"}, "ground_state": {"method": "r²SCAN", "program": "our DFT code", "energy_above_hull_meV_per_atom": 0, "magnetic_order_without_4f_moments": "none"}, "notes_on_the_results": {"notes": ["Every transition is moved up by 0.55 eV, which makes the least direct gap 3.39 eV, as in HSE06. The band gap in HSE06 is 2.86 eV, and without phonons nothing is absorbed between the two.", "The transition across r²SCAN's least direct gap, at the zone-boundary point k = (0.5, 0.5, −0.5), is forbidden or nearly so: its Kane energy 2|p|²/m is under 0.01 eV. The first transition at that point whose mean Kane energy is 1 eV or more lies 0.54 eV higher.", "Direct absorption that is under 1 per μm, but can still matter in a thick piece, begins at the least direct gap of 3.39 eV.", "The polarisations' onsets lie close together: their spread, from where one reaches 1 per μm to where all do, is 0.02 eV.", "Up to 10 eV, the mean ε₂, smoothed by 0.1 eV, has peaks of 9.7 at 4.6 eV and 9.9 at 7.1 eV.", "Sunlight (AM1.5G) offers 2.6 mA/cm² above the band gap of 2.86 eV, of which a film 500 nm thick on a mirror, with no reflection at its front, absorbs 0.0 by direct transitions. With only the radiative loss of a perfect absorber with that gap, a film's efficiency would be 0.1%. With so indirect a gap a real film also absorbs with a phonon's help, as silicon does, and could be far more efficient."]}, "run_times": {"this_property": ["Our DFT code, HSE06 single point with band energies (12 atoms, 36 k-points, bands at 3 k-points): 1.8 min on 16 vCPUs (Intel Xeon).", "Our DFT code, r²SCAN single point with independent-particle optics (12 atoms, 80 k-points, 101 bands, k·p interpolation between the k-points): 2.6 min on 4 vCPUs (Intel Xeon).", "Our DFT code, r²SCAN single point with independent-particle optics (12 atoms, 80 k-points, 1 k-point for the optics, 38 empty bands): 24 s on 4 vCPUs (Intel Xeon).", "Together these used 41 vCPU-minutes."]}}